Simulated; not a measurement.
{"formula": "SrLa2Mg", "space_group": "Immm", "property": "Bader charges", "method": {"name": "r²SCAN, with Bader's analysis of the density", "program": "our DFT code", "known_error": "In our tests on over 100 crystals, our DFT code's and VASP's mean charges of an element differed by 0.01 e in the median, and by about 0.3 e at most, in perchlorates, where our DFT code's match a calculation with all the electrons."}, "notes": ["A Bader charge is not an oxidation state: in a salt it's usually smaller, and in an alloy it also counts how the atoms share the space.", "Our own script averages the atoms' charges, and gives any maximum of the density on a bond between two like atoms of a non-metal or metalloid to those atoms.", "Electrons between the atoms, as in an electride, count as an atom's unless the density has a maximum there."], "values": {"mean_charges_e": {"Sr": 1.11, "La": -0.1, "Mg": -0.91}, "mean_basin_volumes_Å3": {"Sr": 25.2, "La": 43.1, "Mg": 38.5}}, "structure": {"cell": {"a": 3.924, "b": 5.896, "c": 12.948}, "sites": [["Sr", "2a", 0, 0, 0], ["La", "4j", 0.5, 0, 0.2825], ["Mg", "2c", 0.5, 0.5, 0]], "relaxed_in": "r²SCAN", "starting_structure": "a calculated one from the Alexandria database"}, "ground_state": {"method": "r²SCAN", "program": "our DFT code", "energy_above_hull_meV_per_atom": 86, "magnetic_order": "none"}, "run_times": {"this_property": ["Our DFT code, r²SCAN single point with Bader charges (4 atoms, 1,536 k-points): 33 s on 4 vCPUs (Intel Xeon)."]}}